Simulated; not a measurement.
{"film": "amorphous In–Ga–Zn oxide (In:Ga:Zn = 1:3:2)", "defect": "an oxygen vacancy", "method": "Plane-wave PAW DFT in VASP 6.6.1, with the potentials In_d, Ga_d_GW, Zn, O and H, at 450 eV, in a periodic amorphous cell of about 72 metal atoms, made self-consistent at the one k-point (¼, ¼, ¼). Each run begins with a rough one in PBEsol, which in a charged cell gives a BRMIX warning, as it starts from neutral atoms. Every run is a single point at a structure that r²SCAN relaxed in our DFT code, in a cell that a learned potential had quenched. A defect's structure is a minimum from a search about one site. It needn't be the lowest there, nor its charge the stable one. The cell has one defect for about 100 O, and a uniform background cancels any charge. Its O are matched to the perfect film's by the least movement, which also names any vacant site, and a distance from the defect is from the nearest of that site and its H. r²SCAN and LAK are meta-GGAs, and HSE06 is a screened hybrid. A quadrupole coupling, as NMR sees it, is C_Q = eQV_zz/h, where V_zz is the largest principal value in size of the electric field gradient at the nucleus, with the atoms at rest and no spin. η is that tensor's asymmetry, from 0 to 1, and near 1 the sign of C_Q means little. Q is 2.85783 for ²H, −25.58 for ¹⁷O, 772 for ¹¹⁵In, 107 for ⁷¹Ga and 122 for ⁶⁷Zn, in mb (Pyykkö, Mol. Phys. 116, 1328, 2018), the last good to 8%. The cores are frozen, so their polarisation is left out. The atoms described are any H, any hydroxyl's O, the nearest metal to any H on metal and, where electrons are trapped, the nearby metal or pair of metals whose spheres gain most s electrons in r²SCAN. Beside an H, those must also match the metals that hold the electrons in our DFT code. If that leaves no O or no metal, the most changed one is added, which is that within 4 Å whose 1s level the defect moves most, up or down. In, Ga and Zn count as bonded to O within 2.65, 2.35 and 2.5 Å, and to H within 2.45, 2.2 and 2.25, and H to O within 1.3.", "film's_making": "The film is modelled by 8 cubic, periodic and stoichiometric cells of 168 atoms, with no surface and no hydrogen of their own. A learned potential cooled each from a melt, at 10 K/ps from 1,900 to 700 K, at no pressure. r²SCAN relaxed the cells to zero pressure, though a cube keeps a shear stress of about 1 GPa, and aged them: it put a vacancy (neutral, and +2) or a proton at each O, or a hydride beside each metal atom, relaxed, undid that and relaxed again, and kept any form that was over 0.04 eV lower with no O–O or metal–metal bond. A wider search can still find lower ones. A sputtered or ALD film isn't made so, and its structure may differ.", "known_errors": "Against PySCF's r²SCAN with all electrons in 11 small molecules, the gradients at In, Ga and Zn were on average 10 to 12% too small with the usual potentials, and 2 to 4% with semicore ones, which free the next s and p shells. With either they were about 4% too small at O, and 3% too large at H. In four cells of amorphous InGaZnO₄, semicore potentials raised In's by 10%, Ga's by 9% and Zn's by 4%. No value here is corrected for that. In five defects' cells with the usual potentials, a cutoff of 600 eV or four k-points moved an element's in r²SCAN by under 1% on average. No larger cell was tried, and no second code has repeated a film.", "lab_check": "Against seven measured couplings of Zn, Ga and O in crystalline oxides and hydroxides, r²SCAN's median miss was 20%, which misses our bar of 15%, LAK's 20% and HSE06's 18%. r²SCAN's were 20 to 26% too small at three Ga, 43% at the one Zn, and up to 17% too large at three O. With semicore potentials, which we tried afterwards, its median miss was 18%. We found none at In or H, or in a film.", "series": "Quadrupole couplings: oxygen vacancies in amorphous In–Ga–Zn oxide (In:Ga:Zn = 1:3:2)", "cell": {"name": "cell 2, site 85", "atoms_with_no_defect": "In12 Ga36 Zn24 O96", "side_Å": 12.81, "film's_density_g/cm³": 5.48}, "charge": "0", "metals_about_the_vacant_site_in_the_perfect_film": "GaZn3", "atoms_within_4_Å_of_the_defect_or_described_below,_by_their_numbers_in_this_cell,_xyz_in_Å": "the vacant site: 0.00 0.00 0.00; Zn 60: -1.05 -0.80 0.48; Ga 14: -0.63 1.18 -0.90; Zn 69: 1.44 0.45 1.37; Zn 58: 1.32 -0.66 -1.42; O 122: 0.21 -1.35 2.12; O 130: 0.84 1.39 -2.12; O 78: 2.67 0.33 -0.24; O 121: -2.70 0.07 0.67; O 139: -0.84 -2.74 0.02; O 86: -0.32 -1.42 -2.52; O 118: -0.86 2.82 0.07; O 142: 1.98 -2.21 -0.18; O 165: 0.66 2.00 2.16; Ga 44: 0.73 -2.78 1.03; O 115: -2.35 0.99 -1.93; Ga 15: -1.17 2.68 2.05; Zn 70: -2.24 -0.96 -2.77; O 109: 2.86 -0.33 2.44; Ga 37: -0.58 -3.39 -1.73; In 10: 3.01 1.82 -1.66; O 98: 2.23 3.25 -0.17", "nuclei": [{"nucleus": "¹⁷O of atom 122", "is": "the most changed O within 4 Å", "neighbours_(and_how_many_O_each_metal_has)": "Ga at 1.85 Å (4 O), Ga at 1.87 Å (4 O), Zn at 2.14 Å (3 O), Zn at 2.31 Å (4 O)", "from_the_defect_Å": 2.53, "in_the_perfect_film": "Ga at 1.82 Å (4 O), Ga at 1.84 Å (4 O), Zn at 2.25 Å (5 O), Zn at 2.41 Å (5 O)", "moved_from_there_Å": 0.22, "in_the_perfect_film_in_r²SCAN": {"C_Q_MHz": -3.92, "η": 0.59}, "C_Q_MHz": {"r²SCAN": 3.89, "LAK": 3.7, "HSE06": 3.99}, "η": {"r²SCAN": 0.65, "LAK": 0.65, "HSE06": 0.69}}, {"nucleus": "⁷¹Ga of atom 14", "is": "a metal with a share of the trapped electrons", "neighbours": "O at 1.92, 1.93 and 2.01 Å; nearest metal Zn at 2.44 Å", "from_the_defect_Å": 1.61, "in_the_perfect_film": "O at 1.82, 1.88, 1.89 and 1.92 Å; nearest metal Zn at 2.87 Å", "moved_from_there_Å": 0.21, "s_electrons_gained_in_r²SCAN": 0.12, "in_the_perfect_film_in_r²SCAN": {"C_Q_MHz": -10.5, "η": 0.62}, "C_Q_MHz": {"r²SCAN": -13.9, "LAK": -15.4, "HSE06": -15.0}, "η": {"r²SCAN": 0.93, "LAK": 0.84, "HSE06": 0.89}}, {"nucleus": "⁶⁷Zn of atom 60", "is": "a metal with a share of the trapped electrons", "neighbours": "O at 1.88, 2.01 and 2.14 Å; nearest metal Ga at 2.44 Å", "from_the_defect_Å": 1.4, "in_the_perfect_film": "O at 1.88, 1.98, 2.00, 2.25 and 2.29 Å; nearest metal Ga at 2.77 Å", "moved_from_there_Å": 0.62, "s_electrons_gained_in_r²SCAN": 0.09, "in_the_perfect_film_in_r²SCAN": {"C_Q_MHz": -26.2, "η": 0.86}, "C_Q_MHz": {"r²SCAN": 25.0, "LAK": 25.8, "HSE06": 26.3}, "η": {"r²SCAN": 0.77, "LAK": 0.69, "HSE06": 0.7}}], "other_atoms_within_4_Å": {"columns": "the atom (and its neighbours), its distance from the defect in Å, C_Q in MHz in the perfect film in r²SCAN, the same here in r²SCAN, LAK and HSE06, and η here in r²SCAN", "rows": ["Zn 69 (4 O, was 5 O) 2.04 26.6 24.5 24.9 24.9 0.79", "Zn 58 (5 O, was 6 O) 2.04 11.1 13.0 12.8 -12.7 0.95", "O 130 (InGaZn2) 2.67 -3.72 3.22 -3.09 3.31 0.98", "O 78 (InZn3) 2.70 -2.63 -2.34 -2.18 -2.46 0.98", "O 121 (InGaZn) 2.78 2.80 4.23 3.81 4.45 0.50", "O 139 (Ga2Zn) 2.87 4.52 3.47 3.26 3.63 0.45", "O 86 (Ga2Zn2) 2.91 2.95 2.60 2.52 2.65 0.94", "O 118 (Ga3) 2.95 4.52 4.47 4.32 4.64 0.40", "O 142 (InGaZn2) 2.97 -3.15 -2.86 -2.69 -3.02 0.18", "O 165 (Ga2Zn) 3.01 5.03 5.44 5.10 5.59 0.24", "Ga 44 (4 O) 3.05 12.4 14.3 14.3 14.7 0.65", "O 115 (Ga3Zn) 3.20 -2.97 -2.34 -2.24 -2.42 0.57", "Ga 15 (5 O) 3.58 26.8 24.7 24.8 25.5 0.26", "Zn 70 (4 O) 3.69 -20.3 -19.3 -19.8 -20.0 0.30", "O 109 (GaZn3, was GaZn2) 3.77 -4.23 -3.97 -3.79 -4.10 0.85", "Ga 37 (5 O) 3.84 17.6 19.9 20.4 20.8 0.76", "In 10 (6 O) 3.89 -300 252 249 263 0.95", "O 98 (InGa2) 3.94 5.52 5.55 5.16 5.78 0.46"]}, "run_times": ["r²SCAN ground state, with core levels and field gradients, in VASP, 2 runs (167 to 168 atoms): 660 to 709 s each on 16 vCPUs (AMD EPYC, Intel Xeon).", "LAK ground state, with core levels and field gradients, in VASP (167 atoms): 569 s on 16 vCPUs (Intel Xeon).", "HSE06 ground state, with core levels and field gradients, in VASP (167 atoms): 2,829 s on 16 vCPUs (AMD EPYC)."]}